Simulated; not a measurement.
{"formula": "Ti8AlGe2", "space_group": "C2/m", "property": "relaxed structure and formation energy", "method": {"name": "r²SCAN", "program": "dft", "known_error": "On alloys and other crystals with few anions or none in our tests, it missed measured formation enthalpies by 0.05 eV per atom and volumes by 1.5% on average. Its competing phases and elements may have used any of our builds. Put on one zero, their energies agreed within 0.13 meV per atom in nine of ten, but about one magnetic run in fifty ended in another state."}, "notes": ["A learned potential took the relaxation's first steps, and DFT finished it. No distortion of lower symmetry was looked for, except any that an order of spins or orbitals brings, so the crystal may be unstable against one.", "The hull is built from a list of measured and predicted phases of these elements, in the same method. Most of those were relaxed by a learned potential and then loosely by DFT, which in a few left the potential's cell as it was.", "In our tests the cohesive energies of 22 transition metals missed by 0.4 eV per atom on average, and a compound carries its elements' errors in proportion.", "The states at the Fermi level are averaged over about 0.1 eV.", "A label such as Ti1 counts that element's sites, in the structure's order.", "The formation energy is relative to ω-Ti (lower in r²SCAN than its usual form), fcc Al and diamond Ge.", "Our list of phases has no other structure of this formula, so none was compared.", "r²SCAN can give a metal moments that are too large, or that the real one lacks, and can choose the wrong order."], "values": {"formation_energy_eV_per_atom": -0.397, "energy_above_hull_meV_per_atom": 77, "cohesive_energy_eV_per_atom": 4.84, "band_gap_eV": 0.0, "states_at_fermi_level_per_eV_per_atom": 0.59, "unenhanced_sommerfeld_coefficient_mJ_per_K2_per_mol_of_atoms": 1.39, "density_g_per_cm3": 5.05, "volume_Å3_per_atom": 16.59, "magnetic_order": "antiferromagnetic", "kind_of_order_is_decided_in_this_method": true, "net_moment_μB_per_formula_unit": 0.0, "dimensions_of_bonding": 3, "is_polar": false, "nearest_neighbours_Å": {"Ti–Ge": 2.63, "Ti–Ti": 2.69, "Ti–Al": 2.73}, "neighbours": {"Ti1": "3 Ge (2 at 2.63 and 1 at 3.27 Å), 10 Ti at 2.69 to 3.40 Å and 1 Al at 2.73 Å", "Ti2": "3 Ge (1 at 2.67 and 2 at 2.86 Å), 9 Ti (6 at 2.78 to 2.82 and 3 at 3.21 to 3.40 Å) and 1 Al at 2.87 Å", "Ti3": "3 Ge (1 at 2.74 and 2 at 2.75 Å), 8 Ti at 2.75 to 3.21 Å and 2 Al at 2.96 Å", "Ti4": "9 Ti at 2.69 to 3.38 Å, 2 Ge at 2.71 and 3.12 Å and 2 Al at 2.93 Å", "Al": "12 Ti at 2.73 to 2.96 Å [cuboctahedron]", "Ge": "11 Ti at 2.63 to 3.27 Å"}, "shortest_distances_of_other_pairs_Å": {"Al–Ge": 3.68, "Ge–Ge": 3.74}, "lowest_mixture_of_other_formulas": [{"formula": "Ti2Ge", "space_group": "P-62m", "share_of_atoms": 0.545, "formation_energy_eV_per_atom": -0.67, "structure_is_from": "Alexandria"}, {"formula": "Ti3Al", "space_group": "P6_3/mmc", "share_of_atoms": 0.364, "formation_energy_eV_per_atom": -0.296, "structure_is_from": "the Materials Project"}, {"formula": "Ti", "share_of_atoms": 0.091}], "energy_above_that_mixture_meV_per_atom": 77}, "structure": {"cell": {"a": 13.914, "b": 4.307, "c": 6.918, "beta": 118.34}, "sites": [["Ti", "4i", 0.093, 0, 0.4472], ["Ti", "4i", 0.1797, 0, 0.9055], ["Ti", "4i", 0.3398, 0, 0.7712], ["Ti", "4i", 0.4681, 0, 0.2511], ["Al", "2a", 0, 0, 0], ["Ge", "4i", 0.299, 0, 0.3432]], "relaxed_in": "r²SCAN", "before_relaxation": {"source": "a calculated one from the Alexandria database", "space_group": "C2/m", "cell": {"a": 14.193, "b": 4.08, "c": 6.831, "beta": 113.21}, "sites": [["Ti", "4i", 0.094, 0, 0.4512], ["Ti", "4i", 0.1797, 0, 0.9133], ["Ti", "4i", 0.3483, 0, 0.7869], ["Ti", "4i", 0.4589, 0, 0.2414], ["Al", "2a", 0, 0, 0], ["Ge", "4i", 0.2893, 0, 0.339]]}}, "run_times": {"relaxation_and_ground_state": ["The learned potential PET-MAD, first guess at the structure, which DFT may not use (11 atoms): 19 s on 4 vCPUs (Intel Xeon).", "r²SCAN single point (11 atoms, 48 k-points, spin-polarised): 90 s on 4 vCPUs (Intel Xeon).", "r²SCAN single point, 5 runs (11 atoms, spin-polarised, light settings): from 33 s to 5.4 min (both of those: 270 k-points) on 16 vCPUs, summing to 12 min.", "r²SCAN relaxation, 4 runs (spin-polarised): from 22 s (11 atoms, 225 k-points, 7 steps) to 46 s (11 atoms, 243 k-points, 7 steps) on 16 vCPUs, summing to 2.1 min.", "r²SCAN single point, 2 runs (11 atoms): 9 s (48 k-points, spin-polarised) and 27 s (270 k-points, light settings) on 4 vCPUs.", "r²SCAN single point, 44 runs (spin-polarised): from 6 s (11 atoms, 240 k-points, light settings) to 3.8 min (22 atoms, 144 k-points, light settings) on 16 vCPUs, summing to 37 min.", "r²SCAN single point with band energies (22 atoms, 240 k-points, bands at 182 k-points, spin-polarised): 2.4 min on 16 vCPUs (Intel Xeon).", "Together these used 15 vCPU-hours."]}}